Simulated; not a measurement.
{"title": "Selective deposition: RuO₄ [ruthenium tetroxide] on a layer of the inhibitor Hhfac [hexafluoroacetylacetone (enol)] on bare TiN(100)", "layer": {"each_molecule_binds_by": "Hhfac → C₅HO₂F₆* + ½ H₂", "molecules_in_the_full_cell": 5, "molecules_per_nm2": 2.8, "note": "The layer is taken as given here, whether or not it would form and last at a process's temperature."}, "notation": "A star marks what is bound to the surface, and an inhibitor's group is written as its formula in square brackets.", "series": [{"series": "Selective deposition: RuO₄ [ruthenium tetroxide] on a layer of Hhfac [hexafluoroacetylacetone (enol)] on each surface", "what_changes": "the surface"}, {"series": "Selective deposition: each precursor on a layer of Hhfac [hexafluoroacetylacetone (enol)] on bare TiN(100)", "what_changes": "the precursor"}, {"series": "Selective deposition: RuO₄ [ruthenium tetroxide] on a layer of each inhibitor on bare TiN(100)", "what_changes": "the inhibitor"}], "method": {"slab": "The slab was cut from the bulk crystal, with 4 atomic layers. The lowest 2 are held at the bulk's places. Its pattern was then repeated in a wider cell. Learned potentials proposed the layer's packing. For this record DFT relaxed all but the 80 held atoms of the slab's 230 (Ti₈₀C₂₅H₅N₈₀O₁₀F₃₀), in a periodic cell of 13.36 by 13.36 Å at 90° (1.78 nm²) that is 27.5 Å high. Those atoms and that height are the full layer's.", "dft": "Plane-wave PAW DFT, with a cutoff of 570 eV (around which the plane waves fade out), a 2×2 mesh of k-points shifted from Γ by 0.5 and 0.5 of a step, Gaussian smearing of 0.2 eV and a dipole correction. Each gas is one molecule in a box, at the same cutoff. Structures were converged on r²SCAN+rVV10's own forces, to 0.05 eV/Å, or at worst 0.1, unless a doubt says otherwise, by our optimiser, in which a learned potential only chooses the next point. Each energy is then a single point with a search for lower electronic states, magnetic ones included. The values in optB88-vdW and rev-vdW-DF2 are such single points on r²SCAN+rVV10's structures, and not those methods' own minima or saddles.", "search": "The structures were proposed by the potential PET-MAD (PET-MAD-S 1.6, learned from r²SCAN without spin), with D3(BJ) added. For binding, the whole precursor was dropped on the layer from up to 24 starts, and the lowest were briefly annealed with the layer. A reaction's own start counts as bound too, unless the potential's way in to it has a hump that would hinder it. A lower start behind such a hump is noted, or listed as a reaction if it binds by over 1.8 eV. Each search's energies count from the lowest, in DFT, of a few forms of the layer alone, among them any lower one that it had itself made. These reactions were searched, unless a note says otherwise: the sort that is fastest on the clean face and up to two others, at the roomiest places that the layer leaves, and the likeliest of a few sorts of attack on the inhibitor. For each, the precursor was lowered into the layer from up to 24 starts, held with its bonds half made, and annealed. The lowest structures were climbed to saddles, or scanned along those bonds. Where the top was low, the precursor was also drawn back out by stages, to look for a higher point on its way in. DFT then converged the best path's top and its products, but didn't follow the path between them. A saddle has a negative curvature in DFT along the reacting bonds, and may have soft unstable motions besides. Where none was reached, the top is a structure that springs held, without the springs' energy, which can lie above or below the true saddle. Where the way in has a top too, the values are for the one whose free energy at 500 K is estimated to be higher, and each rate takes whichever is higher by its own method and temperature. A second learned potential also annealed some of the best structures, and its structure is used where DFT found that clearly lower. A lower pose or path, or another reaction altogether, may exist.", "warnings": "The optimiser's points go through the program's interface for dynamics, which can warn of a trajectory's energy whenever the search jumps to an unrelated structure. A real change of electronic state at a given structure shows against its single point, and is then listed as a doubt.", "states": "All of these are r²SCAN+rVV10's, unless a key names another method. An atom's number is its place in the cell, and a bonded neighbour is any atom within about 1.3 times the sum of the covalent radii, which at a saddle can be a mere contact. Energies count from the surface before the step, with any arriving gas far away. Atoms' moments are Hirshfeld's. The dipole is the whole cell's, and is positive where its positive end is on top. The room above a site is the mean distance to the inhibitors' nearest heavy atom from points 1.5, 3 and 4.5 Å above it, each counted up to 6 Å. Positions are those of the precursor and the atoms that hold it, with the vacuum along +z.", "rates": "Rates are by transition-state theory, from each named method's energies on r²SCAN+rVV10's structures, with a value for each temperature. The spread is the range of the methods' logarithms. rev-vdW-DF2 and optB88-vdW are close kin, so their agreement shows little. Gases are ideal, with their translation, rigid rotation, symmetry number and spin. Estimated vibrations come from a rule of ours, which turns a gas's rigid motions into soft vibrations and is fitted to calculated ones, so their prefactors are only typical ones. On 919 calculated states, most of them outside that fit, it misses the free energy's thermal part by 12% on average (about 13-fold in a rate at 280 °C), and by far more with bulky ligands, so it's shifted to match a like calculated state where there is one. Every site is taken to cover 0.2 nm², to match the calculated one, to ignore its neighbours and to trap each molecule that strikes it while it's empty. Desorption follows from that by detailed balance. “At once” marks a constant over kT/h, about 10¹³ s⁻¹, where this theory fails and no spread is given. A reaction's rate is how fast an unreacted site is converted for good, if that were its only reaction. A product can fall back until its by-product leaves, or until a further step uses it up, which is assumed to take a second. Only the time that a site spends unreacted is counted, so a rate can exceed that step's. The rate includes the wait for a molecule, so it can't exceed the collisions, and methods that all reach that limit may still differ on the barrier. Tunnelling, other conformers and a weakly bound molecule's free gliding are left out, so the spread isn't the whole error. These are single steps on an ideal face, and not rates of growth."}, "known_errors": ["This method's transition states missed our check against measurements: r²SCAN+rVV10 put 18 of 19, mostly of small molecules on silicon and metals, lower against the gas than experiments do, and was off by 0.38 eV on average (76% of their mean size, or 3.7 decades in a rate at 250 °C), and rev-vdW-DF2 by 0.30 eV (59%). A second check judged r²SCAN+rVV10's mean errors by pass marks that we fixed beforehand. Its measurements are mostly of small molecules, and its desorptions mostly of weakly bound ones, near 200 K. The 55 free-energy barriers to desorption from metals were 22% off, mostly too high, which passes, but is no better than guessing one value for all (rev-vdW-DF2 was 30% off, mostly too low, and misses). Without Au and Ag r²SCAN+rVV10's error is 32%, which would miss. The 31 on bare oxides and graphite were 18% off, which passes (rev-vdW-DF2 was 29% off, and misses). The 20 prefactors of desorption were 1.5 decades off, mostly too high, which only just passes, but is no better than guessing one value for all. The 16 free-energy barriers to a first reaction on metals were 26% off, mostly too low, which misses (rev-vdW-DF2 was 26% off, mostly too low, and misses). The 14 free-energy barriers to a layer's decomposition on metals were 51% off, mostly too high, which misses, and is no better than guessing one value for all (rev-vdW-DF2 was 50% off, and misses). The worst was four times too high, in a perfect layer that left its fragments no free site, and 3 more layers gave no value. The 10 chances that a precursor reacts at a collision were 4.2 decades off, too high in 8, which misses, and is no better than guessing one value for all (rev-vdW-DF2 was 4.0 decades off, too high in 8, and misses). About half of those references are our estimates from the dose that saturates a face, whereas the calculation is for its best site. The 12 chances that H₂ or CH₄ reacts at a collision with a metal were 1.6 decades off, too high in 12, which passes (rev-vdW-DF2 was 1.0 decades off, too high in 10, and passes). The 43 full layers' densities were 27% off, which misses. On metals the outcome was right for 42 of 43 molecules that react on heating, and 18 of 27 that leave whole, which misses. Another 5 of its slowest cases hadn't ended. No rate was checked for a precursor of Mo, Ru or Hf, on a native oxide, or for any precursor on a layer.", "The layer is one packing in a small periodic cell, on an ideal slab, and a missing molecule repeats in every cell. A real layer has a range of gaps, and boundaries and dirt, and can spread aside to make room. A co-reactant can also change it, as by hydrolysing a silane's remaining ligands. So these numbers don't say whether a real film grows. No barrier in a layer has been checked against a measurement.", "Forty cases on layers were searched again, from another seed and with twice the effort. In r²SCAN+rVV10, 76 bound states moved by 0.06 eV on average (5% of the binding), and three were lower by 0.2 to 0.9 eV. 126 reactions' tops moved by 0.15 eV (13% of their mean distance from the gas's level): 12 were lower by 0.2 to 1.3 eV, and 14 higher by 0.2 to 1.0. So the fastest rate at 250 °C moved over a hundredfold on 17 of 75 faces. Both searches share their potentials and their rules for sites, and can miss the same path.", "Outside the rates, energies are electronic ones, extrapolated to no smearing, with no zero-point, thermal or entropy terms and no spin–orbit coupling. They hold for this slab and coverage, and the slab's size wasn't varied for this case.", "These are calculated steps on ideal slabs, and no forecast of whether or where a film grows, even where the methods agree. A rule that we built on such steps called 22 of 50 published cases of selective deposition rightly (44%), where always saying “no selectivity” gets 25."], "on_the_full_layer": {"the_layer_alone": {"room_above_the_roomiest_site_Å": 2.0, "moments_muB": {"cell": 0.44}, "work_function_eV": 4.66, "dipole_e_Å": -2.13}}, "on_the_layer_with_one_molecule_missing": {"doubts": ["Some of these results are doubtful; see the notes after them."], "the_layer_alone": {"room_above_the_roomiest_site_Å": 3.0, "moments_muB": {"cell": 1.14}, "work_function_eV": 4.52, "dipole_e_Å": -1.99}, "binding": {"value": {"quantity": "adsorption energy of the whole precursor, which is negative where it binds", "eV": {"r²SCAN+rVV10": -7.7, "optB88-vdW": -6.69, "rev-vdW-DF2": -6.21}, "agreement": "The slab's 3 methods with dispersion agree on the sign, and span 1.49 eV, or 19% of r²SCAN+rVV10's value."}, "held_by": "bonding of its O to the face's Ti and bonding of its Ru to the face's N", "shortest_distances_Å": {"its O to the face's Ti": 1.74}, "height_of_its_Ru_above_the_undisturbed_layer's_highest_heavy_atom_Å": -3.4, "bader_charge_of_the_bound_molecule_e": -2.36, "notes": ["In optB88-vdW the atoms' moments differ much from r²SCAN+rVV10's in the bound precursor and the layer alone.", "In rev-vdW-DF2 the atoms' moments differ much from r²SCAN+rVV10's in the bound precursor and the layer alone."]}, "reactions": [{"sort": "scission of its Ru–O bond", "equation": "RuO₄ → RuO₃* + O*", "outcome": "Its products didn't keep their bonds as DFT relaxed them."}], "not_searched": ["No further reaction was searched, since in the learned potential the precursor reacts freely with the face itself."], "note_on_the_rates": "The bound precursor hardly leaves at these temperatures, so its metal is taken up however slowly it then reacts.", "rates": {"celsius": [150, 250, 350], "gas_pressure_Pa": 10, "log10_collisions_with_a_site_per_second": [4.3, 4.3, 4.2], "the_whole_molecule": {"vibrations": "estimated", "entropy_of_adsorption_J_per_mol_K_at_250_C_and_1_bar": -187, "desorption": {"log10_prefactor_per_second_at_250_C": 17.8, "arrhenius_activation_energy_eV_at_250_C": {"r²SCAN+rVV10": 7.67, "rev-vdW-DF2": 6.18, "optB88-vdW": 6.67}, "log10_rate_constant_per_second": {"r²SCAN+rVV10": [-73.6, -56.1, -44.2], "rev-vdW-DF2": [-55.8, -41.7, -32.2], "optB88-vdW": [-61.6, -46.4, -36.1], "spread": [17.8, 14.4, 12.0]}}, "log10_share_of_sites_taken_if_it_did_not_react": {"r²SCAN+rVV10": [0.0, 0.0, 0.0], "rev-vdW-DF2": [0.0, 0.0, 0.0], "optB88-vdW": [0.0, 0.0, 0.0], "spread": [0.0, 0.0, 0.0]}}}, "notes_on_the_results": {"doubts": ["The program warned of the electronic state or energy of the layer alone (unconfirmed state).", "No reaction with lasting products was found, which doesn't show that there is none."]}}, "run_times": ["annealing of the layer with the learned potential PET-MAD and D3(BJ), 2 runs (216 to 230 atoms): 557 to 1,081 s each on 16 vCPUs (AMD EPYC).", "search for the precursor's poses on the layer with the learned potential PET-MAD and D3(BJ), 2 runs (221 to 235 atoms): 825 to 1,125 s each on 16 vCPUs (AMD EPYC).", "search for the precursor's reaction in the layer with the learned potential PET-MAD and D3(BJ), 3 runs (221 to 235 atoms): 2,161 to 4,166 s each on 16 vCPUs (AMD EPYC, Intel Xeon).", "r²SCAN+rVV10 relaxation of a molecule in the DFT code, with the learned potential PET-MAD choosing the steps (5 atoms): 20 s on 8 vCPUs (AMD EPYC).", "r²SCAN+rVV10 single point of a molecule in the DFT code, with a search for lower electronic states (5 atoms): 37 s on 8 vCPUs (AMD EPYC).", "r²SCAN+rVV10 relaxation, with the learned potential PET-MAD choosing the steps, 12 runs (216 to 235 atoms): 1,106 to 10,103 s each on 32 vCPUs (AMD EPYC, Intel Xeon).", "anneals by molecular dynamics, and relaxations with a learned potential, and not DFT, 4 runs (221 to 235 atoms): 93 to 235 s each on one shared H100.", "r²SCAN+rVV10 single point, with a search for lower electronic states, 7 runs (216 to 235 atoms): 1,207 to 5,809 s each on 32 vCPUs (AMD EPYC, Intel Xeon).", "r²SCAN+rVV10 search for a saddle in the DFT code, with the learned potential PET-MAD choosing the steps (235 atoms): 4,516 s on 32 vCPUs (Intel Xeon).", "rev-vdW-DF2 single point, with a search for lower electronic states, 7 runs (216 to 235 atoms): 279 to 1,845 s each on 32 vCPUs (AMD EPYC, Intel Xeon).", "optB88-vdW single point, with a search for lower electronic states, 7 runs (216 to 235 atoms): 371 to 1,453 s each on 32 vCPUs (AMD EPYC, Intel Xeon).", "rev-vdW-DF2 single point of a molecule in the DFT code, with a search for lower electronic states (5 atoms): 24 s on 8 vCPUs (Intel Xeon).", "optB88-vdW single point of a molecule in the DFT code, with a search for lower electronic states (5 atoms): 24 s on 8 vCPUs (Intel Xeon)."]}